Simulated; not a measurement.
{"formula": "CsRbTlSb", "space_group": "Imm2", "property": "spin–orbit splittings at the band edges", "method": {"name": "r²SCAN with spin–orbit coupling", "program": "dft", "known_error": "In our tests on 11 semiconductors with no atom heavier than tellurium, r²SCAN's split-off energies were typically 5% under the measured ones (in Carrier and Wei, arXiv:cond-mat/0403409), while its gaps are usually too narrow, and its spin splittings have had only one test against measurement (Sakano et al., arXiv:1205.3005)."}, "notes": ["The bands, and so the gap, were made self-consistent with spin–orbit coupling, with no atom moved.", "The remaining notes are on the crystal's structure and ground state.", "With spin–orbit coupling a gap in r²SCAN+rVV10 is usually too narrow, so it needn't be nearer the real one than the gap without."], "caution": "The crystal's structure or ground state is in some doubt; see the notes after the results.", "structure": {"cell": {"a": 4.642, "b": 6.195, "c": 11.689}, "sites": [["Cs", "2a", 0, 0, 0], ["Rb", "2b", 0, 0.5, 0.1875], ["Tl", "2b", 0, 0.5, 0.767], ["Sb", "2a", 0, 0, 0.4279]], "relaxed_in": "r²SCAN+rVV10", "starting_structure": "a calculated one from the Alexandria database"}, "values": {"r²SCAN_gap_without_the_coupling_eV": 0.14, "r²SCAN_gap_with_the_coupling_eV": 0.0}, "ground_state": {"method": "r²SCAN+rVV10", "program": "dft", "energy_above_hull_meV_per_atom": 11, "magnetic_order": "none"}, "notes_on_the_results": {"notes": ["With the coupling any gap is under 0.05 eV in this functional, so there are no band edges to tell of.", "HSE06 with the coupling keeps a gap, of 0.22 eV.", "The remaining notes are on the crystal's structure and ground state.", "In r²SCAN+rVV10, a gap as narrow as this crystal's is often half the real one, or less.", "Spin–orbit coupling takes the ground state's density of states at the Fermi level from 0.00 to 0.07 per eV per atom."]}, "run_times": {"this_property": ["r²SCAN single point, 2 runs (4 atoms): 5 s (240 k-points) and 6 s (48 k-points) on 4 vCPUs.", "r²SCAN single point with band energies, 4 runs (4 atoms, 135 k-points): from 8 s (bands at 47 k-points) to 15 s (bands at 51 k-points) on 4 vCPUs, summing to 46 s.", "r²SCAN+SOC single point with band energies (4 atoms, 96 k-points, with a search for the band edges over many further k-points): 16 s on 16 vCPUs (Intel Xeon).", "Together these used 8.1 vCPU-minutes."]}}